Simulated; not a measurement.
{"formula": "SbOF", "space_group": "P2_1/c", "property": "electric field gradients and quadrupole couplings", "method": {"name": "r²SCAN+rVV10", "program": "dft", "known_error": "In our tests on 74 crystals, 83 quadrupole couplings of various elements lay typically 10% from the measured ones, and within 25% four times in five, though small ones can be far off."}, "notes": ["The gradients are for atoms at rest. Vzz is the tensor's principal value of largest size. A coupling is the size of eQVzz/h, for the isotope's tabulated quadrupole moment Q (Stone, IAEA, INDC(NDS)-0833, 2021).", "Spin–orbit coupling is left out, which can move the gradients at and beside Sb. In our tests it moved some heavy elements' by next to nothing, and Bi's in Bi₂Se₃ by over half.", "The remaining notes are on the crystal's structure and ground state.", "The gap in r²SCAN+rVV10 is typically 20 to 30% too narrow, by our tests."], "caution": "The crystal's structure or ground state is in some doubt; see the notes after the results.", "values": {"sites": {"Sb": {"Vzz_1e21_V_per_m2": -37.7, "asymmetry": 0.12, "Vzz_axis": "at 17° to its shortest bond (to O)", "isotope": "121Sb", "quadrupole_coupling_size_MHz": 495, "highest_NQR_line_MHz": 148}, "O": {"Vzz_1e21_V_per_m2": -9.66, "asymmetry": 0.63, "isotope": "17O", "quadrupole_coupling_size_MHz": 5.98, "highest_NQR_line_MHz": 1.68}, "F": {"Vzz_1e21_V_per_m2": 10.2, "asymmetry": 0.07}}}, "structure": {"cell": {"a": 6.433, "b": 4.58, "c": 6.356, "beta": 103.05}, "sites": [["Sb", "4e", 0.2162, 0.0648, 0.1959], ["O", "4e", 0.033, 0.2088, 0.8774], ["F", "4e", 0.3175, 0.7135, 0.9695]], "relaxed_in": "r²SCAN+rVV10", "starting_structure": "a calculated one from the Alexandria database"}, "ground_state": {"method": "r²SCAN+rVV10", "program": "dft", "energy_above_hull_meV_per_atom": 25, "magnetic_order": "none"}, "notes_on_the_results": {"notes": ["Among the atoms of Sb, Vzz lies along 2 different directions.", "By Löwdin's projections, Sb's p orbital along the axis of Vzz holds 0.78 electrons, and the two across it 0.49 each on average. These counts move charge from anions to cations, so they compare only between sites with like neighbours, and to about 0.03 electron. In our tests such counts followed large changes of a gradient, but not always those of about 10%.", "The remaining notes are on the crystal's structure and ground state.", "The crystal lies 25 meV per atom above another structure of this formula, a measured one (COD 1528321) in space group Pnma, whose strongest bonds, judged by their lengths, form chains."]}, "run_times": {"this_property": ["r²SCAN+rVV10 single point with electric field gradients (12 atoms, 200 k-points): 14 s on 16 vCPUs (Intel Xeon).", "r²SCAN+rVV10 single point (12 atoms, 200 k-points): 11 s on 16 vCPUs (Intel Xeon).", "Together these used 6.7 vCPU-minutes."]}}